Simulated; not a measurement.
{"formula": "CsRbIn2Cl4", "space_group": "P2/m", "property": "refractive index and optical absorption", "method": {"name": "r²SCAN+rVV10 by independent particles, moved to HSE06's gap, without excitons, local fields, phonons or spin–orbit coupling", "program": "dft", "known_error": "In our tests on 54 crystals with direct gaps over 1.2 eV, it missed the refractive index measured below the gap by 3% on average, while Abbe numbers were about a quarter too high, and absorption near the edge was often only half the measured."}, "notes": ["The onsets share the error of HSE06's gap. In our tests on 31 oxides and halides of Zn, Cd, Ga, In, Ge, Sn or Sb, HSE06's gap was nearly always narrower than the measured one, by 0.55 eV on average.", "Coordinates of k are in the reciprocal axes of the conventional cell.", "The remaining notes are on the crystal's structure and ground state.", "The gap of a halide in r²SCAN+rVV10 is typically 25 to 35% too narrow, by our tests."], "values": {"refractive_index_at_long_wavelengths": 1.85, "electronic_permittivity": 3.43, "refractive_index_at_589_nm": 1.91, "birefringence_at_long_wavelengths": 0.008, "birefringence_at_589_nm": 0.004, "abbe_number": 18, "onset_of_direct_absorption_at_1_per_μm_eV": 3.98, "onset_above_band_gap_eV": 0.69, "onset_of_direct_absorption_at_10_per_μm_eV": 4.34, "direct_absorption_at_589_nm_per_μm": 0, "efficiency_of_an_ideal_solar_cell_0.5_μm_thick_by_direct_absorption_percent": 0.3}, "structure": {"cell": {"a": 7.883, "b": 4.659, "c": 8.094, "beta": 109.92}, "sites": [["Cs", "1a", 0, 0, 0], ["Rb", "1f", 0, 0.5, 0.5], ["In", "1e", 0.5, 0.5, 0], ["In", "1g", 0.5, 0, 0.5], ["Cl", "2m", 0.2626, 0, 0.747], ["Cl", "2n", 0.2688, 0.5, 0.2639]], "relaxed_in": "r²SCAN+rVV10", "starting_structure": "a calculated one from the Alexandria database"}, "ground_state": {"method": "r²SCAN+rVV10", "program": "dft", "energy_above_hull_meV_per_atom": 126, "magnetic_order": "none"}, "notes_on_the_results": {"notes": ["Every transition is moved up by 0.62 eV, which makes the least direct gap 3.46 eV, as in HSE06. The band gap in HSE06 is 3.30 eV, and without phonons nothing is absorbed between the two.", "The transition across r²SCAN+rVV10's least direct gap, at the zone-boundary point k = (0.5, 0, 0), is weak: its Kane energy 2|p|²/m is 0.21 eV, as a mean over polarisations. The first transition at that point whose mean Kane energy is 1 eV or more lies 0.53 eV higher.", "Direct absorption that is under 1 per μm, but can still matter in a thick piece, begins at the least direct gap of 3.46 eV.", "Some polarisation reaches 1 per μm at 3.82 eV, and at 4.05 eV all of them do, a spread of 0.22 eV. The first polarisation lies nearly perpendicular to the bc plane and the last perpendicular to the ab plane, 75° apart.", "Up to 10 eV, the mean ε₂, smoothed by 0.1 eV, has peaks of 6.2 at 6.4 eV and 3.9 at 8.0 eV."]}, "run_times": {"this_property": ["HSE06 single point with band energies (8 atoms, 45 k-points, bands at 9 k-points): 9 s on 16 vCPUs (AMD EPYC).", "r²SCAN+rVV10 single point with independent-particle optics (8 atoms, 54 k-points, 85 bands, k·p interpolation between the k-points): 45 s on 4 vCPUs (Intel Xeon).", "r²SCAN+rVV10 single point with independent-particle optics (8 atoms, 54 k-points, 1 k-point for the optics, 20 empty bands): 23 s on 4 vCPUs (Intel Xeon).", "Together these used 6.9 vCPU-minutes."]}}